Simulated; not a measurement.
{"formula": "ScW4O12", "space_group": "C2/m", "property": "electric field gradients and quadrupole couplings", "method": {"name": "r²SCAN+U (U = 3 eV on W)", "program": "dft", "known_error": "In our tests on 74 crystals, none a known magnet or with a U, 83 quadrupole couplings lay typically 10% from the measured ones, but small ones can be far off, and in four salts with nearly degenerate d orbitals Fe's Mössbauer splittings were mostly 1.6 to 3 times too large."}, "notes": ["The gradients are for atoms at rest. Vzz is the tensor's principal value of largest size. A coupling is the size of eQVzz/h, for the isotope's tabulated quadrupole moment Q (Stone, IAEA, INDC(NDS)-0833, 2021). A site's number counts its element's sites in the structure's order.", "Spin–orbit coupling is left out, which can move the gradients at and beside W. In our tests it moved some heavy elements' by next to nothing, and Bi's in Bi₂Se₃ by over half.", "We haven't compared a gradient at W1 and W2 with measurement, so the known error doesn't cover it.", "The gradients are those of the magnetic state, whose order, uneven filling of the orbitals or slight distortion can give a site a gradient or an asymmetry that the structure's symmetry forbids. Where it makes a site's atoms differ, the largest is given. An NQR line leaves out the hyperfine field of that order, which would split it.", "The remaining notes are on the crystal's structure and ground state.", "The magnetic orders were compared without spin–orbit coupling, which is strong on W, and can change which is lowest.", "r²SCAN+U can choose the wrong magnetic order, or give one to a crystal that really has none.", "A U can give moments to a compound with one d electron that really has none, as it does the metal SrVO₃, and VO₂, whose ions really pair."], "caution": "Some of these results are doubtful; see the notes after them.", "values": {"sites": {"Sc": {"Vzz_1e21_V_per_m2": -4.96, "asymmetry": 0.53, "Vzz_axis": "towards a neighbouring O", "isotope": "45Sc", "quadrupole_coupling_size_MHz": 26.4, "highest_NQR_line_MHz": 5.49}, "W1": {"Vzz_1e21_V_per_m2": 20.9, "asymmetry": 0.42}, "W2": {"Vzz_1e21_V_per_m2": 13.0, "asymmetry": 1.0}, "O1": {"Vzz_1e21_V_per_m2": 4.24, "asymmetry": 0.57, "isotope": "17O", "quadrupole_coupling_size_MHz": 2.63, "highest_NQR_line_MHz": 0.746}, "O2": {"Vzz_1e21_V_per_m2": 4.15, "asymmetry": 0.79, "isotope": "17O", "quadrupole_coupling_size_MHz": 2.57, "highest_NQR_line_MHz": 0.704}, "O3": {"Vzz_1e21_V_per_m2": -3.56, "asymmetry": 0.73, "isotope": "17O", "quadrupole_coupling_size_MHz": 2.21, "highest_NQR_line_MHz": 0.61}, "O4": {"Vzz_1e21_V_per_m2": 1.78, "asymmetry": 0.46, "isotope": "17O", "quadrupole_coupling_size_MHz": 1.1, "highest_NQR_line_MHz": 0.319}}}, "structure": {"cell": {"a": 10.515, "b": 7.628, "c": 7.315, "beta": 133.89}, "sites": [["Sc", "2a", 0, 0, 0], ["W", "4e", 0.25, 0.25, 0], ["W", "4f", 0.25, 0.25, 0.5], ["O", "4i", 0.2211, 0, 0.4046], ["O", "4i", 0.2367, 0, 0.045], ["O", "8j", 0.0059, 0.2532, 0.8188], ["O", "8j", 0.1985, 0.2057, 0.6981]], "relaxed_in": "r²SCAN+U (U = 3 eV on W)", "starting_structure": "a calculated one from the Alexandria database"}, "ground_state": {"method": "r²SCAN+U", "program": "dft", "energy_above_hull_meV_per_atom": 81, "magnetic_order": "antiferromagnetic"}, "notes_on_the_results": {"notes": ["At W1, W2, O1, O2, O3 and O4, a coarser mesh of k-points may change the gradient by up to a quarter, or by 0.04 × 10²¹ V/m² where it is small.", "Where the asymmetry is near 1, Vzz's sign and axis say little.", "The remaining notes are on the crystal's structure and ground state.", "Against the structure on which the magnetic orders were first compared, the lowest one's relaxation shifts atoms by up to 0.09 Å.", "The electrons with a U may settle in several states, and this is the lowest that a search found in this cell.", "The crystal comes out as a metal with its U, which suits insulators: a U favours moments, and an order of charges or orbitals that would open a gap can be missed."]}, "run_times": {"this_property": ["r²SCAN+U single point with electric field gradients, 2 runs (34 atoms, spin-polarised): 71 s (128 k-points) and 1.9 min (250 k-points) on 16 vCPUs (Intel Xeon)."]}}